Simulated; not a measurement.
{"formula": "TbB4", "space_group": "P4/mbm", "property": "the elastic constants, and the bulk, shear and Young's moduli, in a hybrid", "method": {"name": "small strains in a hybrid, starting from the crystal as relaxed in r²SCAN0", "program": "dft", "run_in": "r²SCAN0", "as_run": ["The DFT code strained the relaxed crystal in r²SCAN0. Its stresses are corrected for a coarse k-mesh by runs of r²SCAN. r²SCAN has next to no gap there, so that correction is rough. With unscreened exchange a metal's shear constants may be further off."], "in_general": "The crystal is strained slightly along each independent direction, in the hybrid that relaxed it and its own magnetic order. Each cell's atoms are relaxed on a coarse k-mesh, and r²SCAN's change of stress on a fine one corrects for that, except in a magnetic or correlated insulator, or where a strain nearly closes r²SCAN's gap. The moduli are Hill's means at 0 K. The DFT code relaxes the crystal and each strained cell's atoms, and gives the stresses. Our own scripts combine them and fit the constants.", "caveats": ["Those differ slightly, which adds to the error of any difference between the runs, and can by itself fail a check.", "Our PAW files hold the 4f electrons of Tb in the core, as those of a trivalent ion, so its 4f moments and levels are left out unless a method treats that shell by name."]}, "caution": "Some of these results are doubtful; see the notes after them.", "values": {"bulk_modulus_in_GPa": 192, "shear_modulus_in_GPa": 158, "Young's_modulus_in_GPa": 371}, "structure": {"cell": {"a": 7.09, "c": 4.015}, "sites": [["Tb", "4g", 0.1806, 0.6806, 0], ["B", "4e", 0, 0, 0.2042], ["B", "4h", 0.4129, 0.9129, 0.5], ["B", "8j", 0.0387, 0.175, 0.5]], "relaxed_in": "r²SCAN0", "starting_structure": "a measured one from the Crystallography Open Database"}, "notes_on_the_results": {"notes": ["The DFT code strained the relaxed crystal in r²SCAN0. Its stresses are corrected for a coarse k-mesh by runs of r²SCAN. r²SCAN has next to no gap there, so that correction is rough. With unscreened exchange a metal's shear constants may be further off.", "Elastic constants in GPa (atoms relaxed under strains of about 2%, x along a and y in the plane of a and b): C₁₁ = 488, C₁₂ = 73.4, C₁₃ = 32.0, C₃₃ = 475, C₄₄ = 118, C₆₆ = 145.", "A polycrystal, by Hill's mean: bulk modulus 192 GPa, shear modulus 158 GPa, Young's modulus 371 GPa, Poisson's ratio 0.18.", "With 108 k-points on the coarse mesh in place of 54, the bulk and shear moduli are 192 and 159 GPa, and single strains' stiffnesses move by up to 3%.", "Held at the hybrid's lattice and not its own, and with its atoms relaxed, r²SCAN gives a bulk modulus of 192 GPa and a shear modulus of 157 GPa."], "on_the_method": {"caveats": ["With 108 k-points on the coarse mesh in place of 54, the bulk and shear moduli are 192 and 159 GPa, and single strains' stiffnesses move by up to 3%."]}}, "run_times": {"this_calculation": ["r²SCAN relaxation in a fixed cell for the elastic constants, 5 runs (20 atoms, 896 k-points): from 33 s (5 steps) to 3.0 min (6 steps) on 16 vCPUs, summing to 10 min.", "r²SCAN0 relaxation in a fixed cell for the elastic constants, 4 runs (20 atoms, 54 k-points): from 8.3 min (4 steps) to 14 min (5 steps) on 16 vCPUs (Intel Xeon), summing to 42 min.", "r²SCAN single point for the elastic constants, 8 runs (20 atoms): from 13 s (54 k-points) to 21 s (108 k-points) on 4 vCPUs (Intel Xeon), summing to 2.2 min.", "r²SCAN single point for the elastic constants, 4 runs (20 atoms, 896 k-points): 9 to 56 s each on 16 vCPUs, summing to 1.8 min.", "r²SCAN0 single point for the elastic constants, 4 runs (20 atoms, 108 k-points): 1.9 to 5.1 min each on 16 vCPUs, summing to 14 min.", "Together these used 18 vCPU-hours."]}}